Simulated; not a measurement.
{"step": "AlCpCl2* → AlCl2* + (Cp)*", "abbreviations": {"Cp": "cyclopentadienyl, C5H5"}, "face": "NiAl(100)", "about": "Part of a network of reactions for the thermal atomic layer deposition of NiAl on itself. The slab was cut from the crystal at rev-vdW-DF2's lattice (a = 2.881 Å), and is 8.6 Å thick, with its lowest 57% of atoms held and Al outermost. In rev-vdW-DF2 its surface energy is 26% above that of the lowest face that was tried, (110), at chemical potentials midway between those of the film's equilibria with its two neighbouring solids. In rev-vdW-DF2's tests of this slab with Cl, CO and an adatom, a finer k-mesh than the energies' moved an energy of adsorption by up to 0.02 eV (1.4%), a wider cell (where the site was the same) by 0.007 eV (0.4%), and more held layers by 0.03 eV (1.9%), where the percentages are of those energies' mean size.", "method": "Plane-wave PAW DFT in our DFT code. rev-vdW-DF2 made the structures and vibrations, from starts that learned potentials proposed, and r²SCAN+rVV10, optB88-vdW and RPBE are single points on those structures. optB88-vdW is close kin to rev-vdW-DF2, so their agreement shows little, and RPBE has no dispersion, so it binds large fragments too weakly. A star marks what is adsorbed. Each fragment is alone in its cell on a clean face, where a film that grows is crowded and rough. Energies are electronic, with no zero-point energy unless they say so. The slab is Al48Ni36, with its lowest 48 atoms held, in a cell of 1.00 nm² by 25 Å, with a dipole correction. Its k-mesh is 2×2 shifted for structures and 3×3 shifted for energies, which are extrapolated from a Gaussian smearing of 0.2 eV. Each energy had a search for lower electronic states. rev-vdW-DF2's also tested for a magnet, and the other methods have spin only where it found one. Wavenumbers are with the slab held still, so by the reduced mass the stretch of a bond to one of its atoms is too low, by up to about half where that atom is much the lighter. Reactants and products are each at their lowest found, and apart, from runs that aren't among those timed here. Free molecules and solids were relaxed in rev-vdW-DF2 too, in cells and meshes of their own, and each method has one cutoff for them and the slab. Atoms count as bonded within 1.22 times the sum of their covalent radii plus 0.1 Å, and hollows of different stacking aren't told apart.", "search": "The learned potential PET-MAD began 32 scans, and refined the lowest, which it also tried at 24 other places. Another learned potential climbed from 32 copies of the lowest tops. DFT tried 2 of the lowest paths, and a lower one may exist. Moves between sites and conformers are taken to be faster than the step. One calculator jumped between all these structures, which is the likely cause of any warning on its trajectory's energy.", "known_errors": ["Against 15 barriers of small molecules on Ru, Rh, Ir and NiAl, derived from measurements (three are those of functionals that match molecular beams, one of them RPBE), the mean absolute error was 0.41 eV (46% of the mean size) in rev-vdW-DF2, 0.50 (55%) in r²SCAN+rVV10, 0.35 (39%) in optB88-vdW and 0.16 (18%) in RPBE. On average rev-vdW-DF2 put the 7 from the gas 0.56 eV (77%) too low, the 5 splittings on the surface 0.29 eV (31%) too low and the 3 recombinations 0.28 eV (22%) too high. In rev-vdW-DF2, 29 differences between them of over 0.2 eV (0.87 on average) were 58% off, and 86% had the right sign. So rev-vdW-DF2 missed our pass mark (0.2 eV and 25%, with differences under 50% off and 85% right in sign). RPBE met it. Trends between faces are barely tested. No measured case had a halogen, a precursor or a large ligand, or was on Mo or a silicide.", "In all 26 whole reactions that were checked against tabulated enthalpies (of metal halides, carbonyls and RuO₄), all four methods put the way from the gaseous precursor to the film too far uphill, by a mean 1.6 to 1.9 eV a molecule (47% to 57% of the mean size). Their spread doesn't show this error, and how it's shared among the steps is unknown.", "A random 162 steps were searched again on PET-MAD alone, about three times as hard and from another seed. In rev-vdW-DF2 its top was over 0.1 eV lower (about 14% of a typical barrier) in 24, and that much higher in 11. Only 10 of the lower ones were converged saddles that lead to the products, and those were at most 0.5 eV lower.", "As a test of the program alone, VASP made r²SCAN+rVV10 single points on the same structures for 1099 steps of smaller fragments without spin. Its barriers differed from our DFT code's by a mean 0.004 eV (0.6% of their mean size), and by at most 0.03."], "outcome": "The top is a saddle that was converged on DFT's forces, with a negative curvature along its mode. DFT relaxations from its two sides gave the structures before and after it. Those could stop at 0.05 eV/Å, so either may be a shelf and no true minimum.", "top_above_the_reactants_eV": {"rev-vdW-DF2": 0.08, "r²SCAN+rVV10": -0.06, "optB88-vdW": 0.16, "RPBE": 0.06, "range": "0.22 eV, of values near zero (0.22 eV without RPBE)"}, "top_above_the_free_molecule_eV": {"rev-vdW-DF2": -3.16, "r²SCAN+rVV10": -3.27, "optB88-vdW": -3.22, "RPBE": -1.66, "range": "1.61 eV, 57% of their mean size (0.11 eV without RPBE)", "signs": "agree"}, "reaction_energy_eV": {"rev-vdW-DF2": -0.41, "r²SCAN+rVV10": -0.5, "optB88-vdW": -0.36, "RPBE": -0.6, "range": "0.24 eV, 51% of their mean size (0.14 eV without RPBE)", "signs": "agree"}, "rates": {"about": "By transition-state theory, at kT/h over the highest in free energy of the top and the two sides, with no tunnelling, diffusion or count of equivalent paths. Where two fragments meet, a constant is per site, and is to be multiplied by both coverages. The adsorbate's atoms vibrate harmonically on a rigid slab, with imaginary modes and those under 50 cm⁻¹ raised to that, which understates the entropy of what is loosely bound.", "°C": [200, 300, 400], "forward": {"rev-vdW-DF2_zero_point_change_to_the_top_eV": 0.01, "rev-vdW-DF2_prefactor_over_the_top_at_300_°C_per_s": "2.2e+13", "log10_rate_constant_per_s": {"rev-vdW-DF2": [12.4, 12.6, 12.7], "r²SCAN+rVV10": [13.0, 13.1, 13.1], "optB88-vdW": [11.5, 11.9, 12.1], "RPBE": [12.6, 12.7, 12.9], "range": [1.5, 1.2, 1.0], "range_without_RPBE": [1.5, 1.2, 1.0]}}, "backward": {"rev-vdW-DF2_zero_point_change_to_the_top_eV": -0.01, "rev-vdW-DF2_prefactor_over_the_top_at_300_°C_per_s": "2.4e+12", "log10_rate_constant_per_s": {"rev-vdW-DF2": [7.3, 8.2, 8.8], "r²SCAN+rVV10": [7.0, 7.9, 8.6], "optB88-vdW": [7.0, 7.9, 8.6], "RPBE": [5.5, 6.7, 7.5], "range": [1.8, 1.5, 1.3], "range_without_RPBE": [0.3, 0.3, 0.2]}}, "from_the_gas": {"about": "Of an ideal gas that is trapped at every collision, and then either leaves or takes this step, on 15 sites a nm².", "collisions_per_site_and_s_at_10_Pa": [6300.0, 5700.0, 5300.0], "log10_chance_per_collision": {"rev-vdW-DF2": [0.0, 0.0, 0.0], "r²SCAN+rVV10": [0.0, 0.0, 0.0], "optB88-vdW": [0.0, 0.0, 0.0], "RPBE": [0.0, 0.0, 0.0], "range": [0.0, 0.0, 0.0], "range_without_RPBE": [0.0, 0.0, 0.0]}}}, "in_rev-vdW-DF2": {"apart": {"AlCpCl2*": "Al to 1 Al; C to 1 Al (×4); Cl to 1 Al", "AlCl2*": "Al to 2 Al; Cl to 1 Al", "(Cp)*": "C to 1 Al (×5)"}, "along_the_path": {"before": {"eV_against_the_top_on_the_structures_mesh": -0.05, "parting_Al1–C2_Å": 2.32, "bonded": "Al to 2 Al; C to 1 Al (×4); Cl to 1 Al"}, "top": {"eV_against_the_top_on_the_structures_mesh": 0.0, "parting_Al1–C2_Å": 2.73, "bonded": "Al to 2 Al; C to 1 Al (×5); Cl to 1 Al"}, "after": {"eV_against_the_top_on_the_structures_mesh": -0.29, "parting_Al1–C2_Å": 3.91, "bonded": "Al to 2 Al; C to 1 Al (×5); Cl to 1 Al"}}, "at_the_top": {"bonds_to_the_slab_Å": {"Al1–Al(s)": [2.57, 2.9], "C2–Al(s)": [2.1], "C4–Al(s)": [2.06], "C6–Al(s)": [2.55], "C8–Al(s)": [2.51], "C10–Al(s)": [2.05], "Cl12–Al(s)": [2.36]}, "own_bonds_Å": {"C2–C4": 1.58, "C4–C6": 1.48, "C6–C8": 1.38, "C2–C10": 1.57, "C8–C10": 1.49, "Al1–Cl12": 2.36, "Al1–Cl13": 2.14}, "bader_charge_e": -2.76, "bader_charges_e": {"Al1": 0.98, "C2": -0.65, "C4": -0.55, "C6": -0.18, "C8": -0.21, "C10": -0.56, "Cl12": -0.89, "Cl13": -0.81}, "work_function_eV": {"clean": 4.22, "with_it": 4.52}, "largest_move_of_a_slab_atom_Å": 0.12, "wavenumbers_cm-1": "79i 57 65 80 82 97 141 168 200 215 249 300 317 374 489 535 559 677 747 749 803 827 890 916 951 973 985 1066 1092 1121 1197 1224 1306 1470 2861 2954 2960 3062 3081", "structure_Å": "Al1 0.00 0.00 2.15; C2 2.50 1.09 1.91; H3 1.97 0.99 2.88; C4 3.16 2.52 1.92; H5 2.67 3.23 2.61; C6 4.58 2.25 2.26; H7 5.28 3.04 2.56; C8 4.88 0.91 2.25; H9 5.85 0.50 2.54; C10 3.70 0.07 1.92; H11 3.56 -0.76 2.62; Cl12 -0.67 2.26 2.34; Cl13 0.11 -0.56 4.21; Al(s) 1.68 0.94 -0.02; Al(s) 0.05 -1.42 0.01; Al(s) 3.17 3.34 0.03; Al(s) 5.62 1.75 0.00; Al(s) 4.01 -0.65 0.02; Al(s) -0.75 2.55 0.00"}}, "notes": ["No barrier was sought between the gas and its adsorbed state.", "In r²SCAN+rVV10 the top lies below the reactants or the products, so the barrier is only the rise to the higher of those."], "doubts": ["Some of these results are doubtful; see the notes after them."], "notes_on_the_results": {"doubts": ["AlCpCl2* has a ring that lies on the slab, and holds its Al by only one carbon, so it's well on the way to splitting."]}, "run_times": ["a search for a fragment's poses with the learned potential PET-MAD (97 atoms): 1,122 s on 16 vCPUs (Intel Xeon).", "a search for a step's saddles with the learned potential PET-MAD (97 atoms): 1,153 s on 16 vCPUs (AMD EPYC).", "rev-vdW-DF2 search for a saddle and its ends in our DFT code, with the learned potential PET-MAD choosing the steps (97 atoms): 686 s on 16 vCPUs (AMD EPYC).", "rev-vdW-DF2 relaxation of a slab in our DFT code (84 atoms): 53 s on 16 vCPUs (Intel Xeon).", "rev-vdW-DF2 single point on a slab in our DFT code, with a search for lower electronic states, 3 runs (84 to 97 atoms): 25 to 732 s each on 16 vCPUs (AMD EPYC, Intel Xeon).", "r²SCAN+rVV10 single point on a slab in our DFT code, with a search for lower electronic states, 2 runs (84 to 97 atoms): 99 to 214 s each on 16 vCPUs (AMD EPYC, Intel Xeon).", "optB88-vdW single point on a slab in our DFT code, with a search for lower electronic states, 2 runs (84 to 97 atoms): 37 to 50 s each on 16 vCPUs (AMD EPYC).", "RPBE single point on a slab in our DFT code, with a search for lower electronic states, 2 runs (84 to 97 atoms): 37 to 58 s each on 16 vCPUs (AMD EPYC, Intel Xeon).", "searches for saddles and their ends with a learned potential, and not DFT (97 atoms): 18 s on one shared H100.", "rev-vdW-DF2 force constants of an adsorbate by finite differences in our DFT code, 3 runs (97 atoms): 354 to 439 s each on 16 vCPUs (AMD EPYC, Intel Xeon)."]}